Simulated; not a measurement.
{"material": "Pb on 6H-SiC(0001)", "family": "contacts to silicon carbide", "design": {"semiconductor": "6H-SiC", "face": "(0001)", "contact": "Pb"}, "name": "Pb on 6H-SiC(0001)", "semiconductor": "6H-SiC", "semiconductor_face": "(0001)", "contact": "Pb", "contact_structure": "fcc", "contact_space_group": "Fm-3m", "spin": "none, so any magnetic order is left out", "terminating_element": null, "segregated_element": null, "method": "Periodic cells of alternating semiconductor and contact, each with two interfaces and its own orientation of the contact, which takes the strain. The learned potential PET-MAD chose each cell's endings and arrangement. Our DFT code then relaxed all but the semiconductor's middle in r²SCAN (PAW, 480 eV). A barrier joins r²SCAN's Fermi level to the bulk's HSE06 band edges through the electrostatic potential in that middle, with spin–orbit coupling in the valence edge. It is the named face's, and the interface energy is the mean of that face's and the opposite one's. The interface energy is against the bulk semiconductor and the strained contact, whose strain energy is the learned potential's, at the chemical potentials given, which are in the middle of any range that is left free, and against the pure element for any added atoms. That with no reservoir has each cell at the potentials that favour it least, of those that the two crystals allow. A relaxation has settled once its forces are under 0.12 eV/Å and the next step promises under 0.03 eV, or once they are under 0.35 eV/Å and two steps have gained under 0.03 eV.", "check_against_measurements": {"summary": "This method failed its comparison with measurements on such contacts. Against 8 published barriers of cleanly laid or reacted contacts on bare 6H-SiC, it was 0.39 eV off (root mean square), and 0.18 eV too high on average. Seven more, on oxygen-covered 3C-SiC, were 0.71 eV too low. Over all 15, the difference between two contacts was 0.51 eV off, which is worse than the 0.41 eV of predicting none, and had the right sign in only 12 of 23 pairs that differ by 0.2 eV or more. Most compounds, and interface energies, are unchecked. The calculated gaps are 0.11 to 0.14 eV under the measured ones in Hara's thesis (Kyoto University). So these values are this method's, and aren't known to be a real contact's.", "properties": {}}, "notes": ["with one cell, the barrier is that of the arrangement found, and another search could give a different one", "on this polar face the barrier is rough, as the potential's slope in the semiconductor's middle is followed in a straight line to the face", "every interface is clean and at 0 K; the search lets the outer 3 to 4 Å of each crystal mix, which for a reactive metal can take up most or all of the contact, as that may be only 11 Å thick", "the search is short and can miss the lowest arrangement, and the barriers have no image lowering or band bending", "the k-mesh is shifted to leave out the zone's centre, so states at a band's very edge aren't sampled; a negative barrier means that the Fermi level lies in the band, and its size is rough", "VASP supplied the band edges' small steps from the k-mesh to the true extrema, and the spin–orbit shift", "the search could add or remove outer atoms, so the element that meets the contact needn't be the one that usually ends this face"], "electron_barrier_eV": 1.13, "hole_barrier_eV": 1.78, "hse06_band_gap_eV": 2.91, "interface_energy_J_per_m2": 1.95, "interface_energy_with_no_reservoir_J_per_m2": 2.21, "values_are": "means over the cells", "cells_without_a_result": 0, "barrier_standard_error_eV": 0.27, "barrier_standard_error_is": "from the 0.27 eV by which such a contact's cells usually scatter", "chemical_potentials_against_the_elements_eV": {"Si": -0.36, "C": -0.36, "Pb": 0.0}, "cells": [{"contact_face": "(111)", "contact_strains_percent": [0.5, 0.5], "area_angstrom2": 32.8, "formula": "C36Pb14Si39", "electron_barrier_eV": 1.13, "hole_barrier_eV": 1.78, "interface_energy_J_per_m2": 1.95, "rough_electron_barrier_at_the_opposite_face_eV": 1.34, "k_mesh": [6, 6, 1], "largest_force_eV_per_angstrom": 0.056, "relaxation_settled": true, "thickest_mixed_layer_angstrom": 0.0, "contact_atoms": 14, "contact_atoms_over_3.6_angstrom_from_the_semiconductors": 9, "structure_from_the_learned_potential": {"lattice_angstrom": [[6.153, 0.0, 0.0], [-3.077, 5.329, 0.0], [2.929, -0.686, 38.864]], "species": ["Pb", "Pb", "Pb", "Pb", "Pb", "Si", "Si", "Si", "C", "C", "C", "C", "Si", "Si", "Si", "Si", "C", "C", "C", "C", "Si", "Si", "Si", "Si", "C", "C", "C", "C", "Si", "Si", "Si", "Si", "C", "C", "C", "C", "Si", "Si", "Si", "Si", "C", "C", "C", "C", "Si", "Si", "Si", "Si", "C", "C", "C", "C", "Si", "Si", "Si", "Si", "C", "C", "C", "C", "Si", "Si", "Si", "Si", "C", "C", "C", "C", "Si", "Si", "Si", "Si", "C", "C", "C", "C", "Si", "Si", "Si", "Si", "Pb", "Pb", "Pb", "Pb", "Pb", "Pb", "Pb", "Pb", "Pb"], "cartesian_positions_angstrom": [[3.58, 0.754, -17.049], [0.584, 2.585, -17.058], [-2.578, 4.412, -17.055], [-1.539, 2.662, -14.052], [1.545, 0.882, -12.809], [2.753, 3.736, -12.226], [4.615, 0.517, -12.225], [0.318, 3.733, -12.223], [1.537, 0.887, -10.384], [0.007, 3.557, -10.372], [3.065, 3.558, -10.374], [4.614, 0.877, -10.372], [3.058, 1.766, -9.788], [-1.541, 4.459, -9.788], [0.016, 1.765, -9.787], [1.536, 4.44, -9.704], [-0.003, 1.776, -7.881], [-1.54, 4.439, -7.881], [3.077, 1.776, -7.881], [1.537, 4.441, -7.839], [-1.54, 2.664, -7.245], [0.005, 0.003, -7.235], [1.537, 2.656, -7.236], [3.069, 0.003, -7.234], [0.001, 0.001, -5.342], [4.614, 2.664, -5.347], [3.073, 0.001, -5.341], [1.537, 2.662, -5.343], [1.538, 4.44, -4.722], [3.076, 1.777, -4.719], [-1.54, 4.44, -4.719], [-0.001, 1.776, -4.719], [1.538, 4.441, -2.831], [3.077, 1.776, -2.831], [-1.538, 4.441, -2.831], [0.0, 1.776, -2.831], [0.0, 3.553, -2.204], [1.538, 0.888, -2.204], [3.077, 3.553, -2.204], [4.615, 0.888, -2.204], [0.0, 3.553, -0.317], [1.538, 0.888, -0.317], [3.077, 3.553, -0.317], [4.615, 0.888, -0.317], [0.0, 0.0, 0.314], [4.615, 2.664, 0.314], [3.077, 0.0, 0.314], [1.538, 2.664, 0.314], [0.0, 0.0, 2.206], [4.615, 2.664, 2.206], [3.077, 0.0, 2.206], [1.538, 2.664, 2.206], [0.0, 3.553, 2.831], [1.538, 0.888, 2.831], [3.077, 3.553, 2.831], [4.615, 0.888, 2.831], [0.0, 3.553, 4.723], [1.539, 0.89, 4.72], [3.078, 3.553, 4.722], [4.615, 0.887, 4.725], [1.539, 4.438, 5.348], [3.076, 1.776, 5.345], [-1.538, 4.444, 5.343], [0.001, 1.776, 5.345], [-1.538, 4.451, 7.236], [3.078, 1.777, 7.242], [-0.0, 1.777, 7.242], [1.538, 4.434, 7.246], [-1.538, 2.676, 7.85], [3.073, 5.33, 7.867], [0.004, 5.33, 7.867], [1.539, 2.656, 7.877], [-1.54, 2.698, 9.733], [0.014, 5.328, 9.766], [3.059, 5.328, 9.766], [1.536, 2.638, 9.795], [-0.035, 1.773, 10.406], [3.109, 1.773, 10.406], [-1.54, 4.468, 10.406], [1.537, 4.421, 10.421], [4.61, 1.801, 12.958], [-1.539, 5.2, 13.153], [1.536, 3.787, 13.189], [4.599, 0.176, 16.157], [-1.555, 3.66, 16.214], [1.524, 1.909, 16.184], [2.4, 3.678, 19.056], [2.401, 0.146, 19.061], [-0.646, 1.906, 19.09]]}, "structure_relaxed_in_r2scan": {"lattice_angstrom": [[6.153, 0.0, 0.0], [-3.077, 5.329, 0.0], [2.909, -0.729, 38.789]], "species": ["Pb", "Pb", "Pb", "Pb", "Pb", "Si", "Si", "Si", "C", "C", "C", "C", "Si", "Si", "Si", "Si", "C", "C", "C", "C", "Si", "Si", "Si", "Si", "C", "C", "C", "C", "Si", "Si", "Si", "Si", "C", "C", "C", "C", "Si", "Si", "Si", "Si", "C", "C", "C", "C", "Si", "Si", "Si", "Si", "C", "C", "C", "C", "Si", "Si", "Si", "Si", "C", "C", "C", "C", "Si", "Si", "Si", "Si", "C", "C", "C", "C", "Si", "Si", "Si", "Si", "C", "C", "C", "C", "Si", "Si", "Si", "Si", "Pb", "Pb", "Pb", "Pb", "Pb", "Pb", "Pb", "Pb", "Pb"], "cartesian_positions_angstrom": [[3.562, 0.74, -17.132], [0.576, 2.576, -17.087], [-2.583, 4.42, -17.099], [-1.538, 2.66, -14.051], [1.538, 0.884, -12.815], [2.753, 3.736, -12.222], [4.617, 0.515, -12.224], [0.32, 3.736, -12.224], [1.538, 0.887, -10.395], [0.015, 3.56, -10.366], [3.061, 3.56, -10.365], [4.616, 0.87, -10.366], [3.059, 1.765, -9.787], [-1.539, 4.46, -9.787], [0.018, 1.765, -9.787], [1.538, 4.44, -9.683], [-0.0, 1.776, -7.882], [-1.539, 4.44, -7.882], [3.077, 1.776, -7.882], [1.538, 4.44, -7.827], [-1.539, 2.664, -7.249], [0.007, 0.004, -7.234], [1.538, 2.655, -7.234], [3.069, 0.004, -7.235], [0.003, 0.001, -5.342], [4.615, 2.664, -5.348], [3.074, 0.001, -5.342], [1.538, 2.66, -5.342], [1.538, 4.44, -4.722], [3.077, 1.776, -4.719], [-1.538, 4.44, -4.719], [-0.001, 1.776, -4.719], [1.538, 4.441, -2.831], [3.077, 1.776, -2.831], [-1.538, 4.441, -2.831], [0.0, 1.776, -2.831], [0.0, 3.553, -2.204], [1.538, 0.888, -2.204], [3.077, 3.553, -2.204], [4.615, 0.888, -2.204], [0.0, 3.553, -0.317], [1.538, 0.888, -0.317], [3.077, 3.553, -0.317], [4.615, 0.888, -0.317], [0.0, 0.0, 0.314], [4.615, 2.664, 0.314], [3.077, 0.0, 0.314], [1.538, 2.664, 0.314], [0.0, 0.0, 2.206], [4.615, 2.664, 2.206], [3.077, 0.0, 2.206], [1.538, 2.664, 2.206], [0.0, 3.553, 2.831], [1.538, 0.888, 2.831], [3.077, 3.553, 2.831], [4.615, 0.888, 2.831], [-0.001, 3.552, 4.721], [1.538, 0.891, 4.719], [3.077, 3.553, 4.721], [4.615, 0.885, 4.724], [1.538, 4.436, 5.352], [3.077, 1.777, 5.349], [-1.538, 4.446, 5.346], [-0.0, 1.776, 5.349], [-1.539, 4.453, 7.234], [3.079, 1.777, 7.241], [-0.004, 1.775, 7.241], [1.537, 4.429, 7.247], [-1.538, 2.68, 7.859], [3.069, 5.328, 7.872], [0.006, 5.33, 7.873], [1.537, 2.649, 7.885], [-1.539, 2.694, 9.748], [0.014, 5.328, 9.777], [3.056, 5.324, 9.778], [1.535, 2.63, 9.809], [-0.037, 1.768, 10.422], [3.109, 1.771, 10.424], [-1.54, 4.466, 10.397], [1.533, 4.414, 10.416], [4.596, 1.791, 12.921], [-1.552, 5.136, 13.099], [1.532, 3.828, 13.144], [4.614, 0.23, 16.067], [-1.559, 3.718, 16.149], [1.499, 1.935, 16.205], [2.429, 3.647, 18.996], [2.441, 0.155, 19.007], [-0.62, 1.903, 19.052]]}}], "notes_on_the_results": {"notes": ["the search could add or remove atoms at the chemical potentials given, as if from a reservoir, and the interface energy includes what that gained; had the two crystals been their only source, with pure elements left over, the same cells would give 2.21 J/m², or less if those elements reacted in turn"]}, "run_times": ["structure search with the learned potential PET-MAD (89 atoms): 427 s on 16 vCPUs (AMD EPYC).", "r²SCAN relaxation in our DFT code (89 atoms): 120 s on 16 vCPUs (Intel Xeon).", "r²SCAN single point in our DFT code (89 atoms): 276 s on 16 vCPUs (Intel Xeon)."]}